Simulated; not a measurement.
{"formula": "LuPd", "space_group": "Pm-3m", "property": "relaxed structure and ground state", "method": {"name": "MS2", "program": "VASP 6.6.1", "in_general": "The crystal is relaxed with density functional theory in VASP, a plane-wave PAW code, using MS2, a meta-GGA functional, with spin. DFT starts from a learned potential's guess (PET-MAD or PET-OMat) where that lies near the starting structure, and from the starting structure too where the guess goes far. A few collinear magnetic orders are tried wherever a moment survives, and the relaxation keeps the starting symmetry unless such an order lowers it. All this is at 0 K, for perfectly ordered crystals, without zero-point energy, spin–orbit coupling, a Hubbard U or long-range dispersion forces. VASP gives the energies, forces and stresses, and our own optimiser moves the atoms and the cell, with the stress corrected for the finite cutoff. In our tests, runs on one structure settled in states up to 0.17 eV per atom apart, and volumes were up to 8% too small."}, "structure": {"cell": {"a": 3.403}, "sites": [["Lu", "1a", 0, 0, 0], ["Pd", "1b", 0.5, 0.5, 0.5]], "relaxed_in": "MS2", "starting_structure": "a measured one from the Crystallography Open Database", "before_relaxation": {"space_group": "Pm-3m", "cell": {"a": 3.422}, "sites": [["Lu", "1a", 0, 0, 0], ["Pd", "1b", 0.5, 0.5, 0.5]]}}, "values": {"volume_Å3_per_atom": 19.71, "density_g_per_cm3": 11.85, "formation_energy_eV_per_atom": -0.872, "band_gap_eV": 0.0, "magnetic_order": "none"}, "measured": ["Measured at an unlisted temperature: a = 3.422 Å (Walter and Wohlleben, Physical Review B 35, 3576, 1987; COD 1523057). The relaxed volume is 1.7% smaller."], "notes_on_the_results": {"notes": ["Relaxed LuPd: space group Pm-3m, 2 atoms in the primitive cell, 19.71 Å³ per atom, 11.85 g/cm³", "Neighbours: Lu has 8 Pd at 2.95 Å and 6 Lu at 3.40 Å. Pd has 8 Lu at 2.95 Å and 6 Pd at 3.40 Å.", "Formation energy: −0.872 eV per atom, from hcp Lu (space group P6_3/mmc) and fcc Pd (space group Fm-3m, ferromagnetic in MS2, unlike the real metal).", "Magnetism: no moments. No lower state came from starting with parallel spins.", "Band gap (MS2): none, so it is a metal. The density of states at the Fermi level, averaged over about 0.1 eV, is 0.56 per eV per atom."]}, "run_times": {"this_calculation": ["VASP, MS2 single point, 3 runs (2 atoms, light settings): from 42 s (108 k-points, spin-polarised) to 83 s (11×11×11 k-mesh, spin-polarised) on 4 vCPUs, summing to 2.9 min.", "The learned potential PET-OMat, finite-difference Hessian to precondition DFT's relaxation, 2 runs (2 atoms): 8 to 9 s each on 4 vCPUs (AMD EPYC).", "VASP, MS2 relaxation, 2 runs (2 atoms, 3 steps): 3.2 min (1,372 k-points) and 5.8 min (2,916 k-points) on 4 vCPUs (AMD EPYC).", "VASP, MS2 single point with band energies (2 atoms, 1,024 k-points, bands at 118 k-points): 2.0 min on 4 vCPUs (AMD EPYC).", "Together these used 57 vCPU-minutes."]}}